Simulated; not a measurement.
{"formula": "RbCuThS3", "space_group": "Cmcm", "property": "band gap", "method": {"name": "HSE06, without phonons or spin–orbit coupling, but for the values that name the coupling", "program": "dft", "known_error": "In our tests on 80 compounds of Cu or Ag, HSE06 missed the measured gap by 0.35 eV on average, and was usually too narrow."}, "notes": ["The change that spin–orbit coupling makes to the gap is from HSE06 made self-consistent with it.", "Coordinates of k are in the reciprocal axes of the conventional cell."], "structure": {"cell": {"a": 4.081, "b": 14.297, "c": 10.563}, "sites": [["Rb", "4c", 0, 0.2583, 0.25], ["Cu", "4c", 0, 0.5341, 0.25], ["Th", "4a", 0, 0, 0], ["S", "4c", 0, 0.9412, 0.25], ["S", "8f", 0, 0.3769, 0.5669]], "relaxed_in": "r²SCAN+rVV10", "starting_structure": "a calculated one from the Alexandria database"}, "values": {"band_gap_eV": 2.99, "gap_type": "direct", "valence_top_at": "zone-boundary point k = (0, 1, 0)", "conduction_bottom_at": "zone-boundary point k = (0, 1, 0)", "least_direct_gap_eV": 2.99, "band_gap_with_spin_orbit_eV": 2.99, "least_direct_gap_with_spin_orbit_eV": 2.99}, "ground_state": {"method": "r²SCAN+rVV10", "program": "dft", "energy_above_hull_meV_per_atom": 0, "band_gap_eV": 2.23, "band_gap_with_spin_orbit_eV": 2.21, "magnetic_order": "none"}, "run_times": {"this_property": ["HSE06 single point with band energies (12 atoms, 48 k-points, bands at 1 k-point): 26 s on 16 vCPUs (AMD EPYC).", "HSE06 single point (12 atoms, 12 k-points): 10 s on 16 vCPUs (AMD EPYC).", "HSE06+SOC single point (12 atoms, 12 k-points): 54 s on 16 vCPUs (AMD EPYC).", "Together these used 24 vCPU-minutes."]}}